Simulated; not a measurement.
{"formula": "InMoO4", "space_group": "Cmmm", "property": "refractive index and optical absorption", "method": {"name": "r²SCAN+U by independent particles, moved to HSE06's gap, without excitons, local fields, phonons or spin–orbit coupling", "program": "dft", "known_error": "We have no test on magnets, and in our tests on 54 other crystals with direct gaps over 1.2 eV, it missed the refractive index measured below the gap by 3% on average."}, "notes": ["In a magnet one shift for all transitions is crude, and those within an ion's own shell, which colour many such crystals, are missing.", "Spin–orbit coupling, which is left out, may change the gap and this spectrum.", "The onsets share the error of HSE06's gap. In our one test on a magnet of a 4d or 5d metal HSE06's gap was about 2 eV wider than the measured one, and in 44 magnetic insulators of 3d metals it missed by 0.7 eV on average.", "Coordinates of k are in the reciprocal axes of the conventional cell.", "The remaining notes are on the crystal's structure and ground state.", "The gap in r²SCAN+U may be too narrow, but a U on Mo or W can also open a gap in a crystal that is really a metal.", "r²SCAN+U can choose the wrong magnetic order, or give one to a crystal that really has none.", "A U can give moments to a compound with one d electron that really has none, as it does the metal SrVO₃, and VO₂, whose ions really pair."], "caution": "Some of these results are doubtful; see the notes after them.", "values": {"refractive_index_at_long_wavelengths": 2.37, "electronic_permittivity": 5.6, "refractive_index_at_589_nm": 2.61, "refractive_index_at_589_nm_by_polarisation": {"along a": 2.85, "along b": 2.27, "along c": 2.67}, "birefringence_at_long_wavelengths": 0.39, "birefringence_at_589_nm": 0.584, "abbe_number": null, "onset_of_direct_absorption_at_1_per_μm_eV": 2.13, "onset_above_band_gap_eV": 0.18, "onset_of_direct_absorption_at_10_per_μm_eV": 3.65, "direct_absorption_at_589_nm_per_μm": 0.51, "efficiency_of_an_ideal_solar_cell_0.5_μm_thick_by_direct_absorption_percent": 16.7}, "structure": {"cell": {"a": 6.645, "b": 6.782, "c": 3.209}, "sites": [["In", "2a", 0, 0, 0], ["Mo", "2c", 0.5, 0, 0.5], ["O", "4h", 0.2156, 0, 0.5], ["O", "4i", 0, 0.3165, 0]], "relaxed_in": "r²SCAN+U (U = 2.7 eV on Mo)", "starting_structure": "a calculated one from the Alexandria database"}, "ground_state": {"method": "r²SCAN+U", "program": "dft", "energy_above_hull_meV_per_atom": 8, "magnetic_order": "ferromagnetic", "kind_of_order_is_decided_in_this_method": false}, "notes_on_the_results": {"notes": ["Every transition is moved up by 0.38 eV, which makes the least direct gap 2.10 eV, as in HSE06. The band gap in HSE06 is 1.95 eV, and without phonons nothing is absorbed between the two.", "The transition across r²SCAN+U's least direct gap, at a point near k = (0.69, 0.01, 0.2), is weak: its Kane energy 2|p|²/m is 0.15 eV, as a mean over polarisations (0.30 along a, 0.00 along b and 0.17 along c). The first transition at that point whose mean Kane energy is 1 eV or more lies 1.67 eV higher.", "Some polarisation reaches 1 per μm at 2.11 eV, and at 2.32 eV all of them do, a spread of 0.21 eV. By axis, it is first reached at 2.11 eV along a, 2.32 eV along b and 2.13 eV along c.", "Up to 9 eV, the mean ε₂, smoothed, has peaks of 0.61 at 2.5 eV, 8.1 at 4.5 eV, 4.6 at 7.1 eV and 5.2 at 8.4 eV.", "Light of 589 nm lies above the direct gap, so the index there is the real part of a complex one, which we haven't tested and which can change fast with the wavelength. The mean index rises by 0.0544 from 656 to 486 nm, for an Abbe number of 29.6, which doesn't count, since the crystal absorbs at or near those wavelengths.", "Sunlight (AM1.5G) offers 15.7 mA/cm² above the band gap of 1.95 eV, of which a film 500 nm thick on a mirror, with no reflection at its front, absorbs 11.0. With only the radiative loss of a perfect absorber with that gap, a film's efficiency would be 16.7%.", "HSE06 can hold up moments and open a false gap in a compound of a 4d or 5d metal that is really a metal, as many ruthenates and molybdates are.", "The remaining notes are on the crystal's structure and ground state.", "The magnetic order is undecided, since the lowest states are too close to rank with confidence.", "The gap depends on the order: in r²SCAN+U and on the same k-points, another state, with opposed spins and no net moment, has a gap that is 0.22 eV wider.", "A U works against bonds between atoms of Mo or W, and favours moments in their place: in our tests with r²SCAN, it removed the pairs of MoO₂'s measured structure, and took the real La₂Mo₂O₇ from 9 to 67 meV per atom above the hull. Here such atoms have moments and lie near enough to bond, so those moments, the structure and any gap may be false, and the crystal may seem more stable than it is."]}, "run_times": {"this_property": ["HSE06 single point with band energies, 2 runs (6 atoms, 147 k-points, bands at 4 k-points, spin-polarised): 35 to 73 s each on 16 vCPUs (AMD EPYC).", "PBEsol+U single point, 2 runs (6 atoms, 45 k-points, spin-polarised): 2 s each on 4 vCPUs (AMD EPYC).", "PBEsol+U search for the lowest filling of the orbitals (6 atoms, 45 k-points, spin-polarised, light settings): 5 s on 4 vCPUs (AMD EPYC).", "r²SCAN+U single point with independent-particle optics, 2 runs (6 atoms, 512 k-points, spin-polarised): 27 s (1 k-point for the optics, 14 empty bands) and 1.7 min (23 empty bands) on 4 vCPUs.", "Together these used 38 vCPU-minutes."]}}